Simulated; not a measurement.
{"material": "amorphous Al₂₉Ti₂₇Zr₂₅La₁₉ oxide", "nominal_atomic_percent": {"Al": 10.51, "La": 6.88, "O": 63.77, "Ti": 9.78, "Zr": 9.06}, "how_its_cells_were_made": "The learned potential PET-MAD-S 1.6 cooled 6 melts of about 100 atoms (starting temperature 3800 to 4400 K) at 83 to 96 K/ps, with its pressure corrected to DFT's, to 45% of their starting temperature, and then to 300 K in a few ps. VASP, in r²SCAN+rVV10 without spin, then relaxed each glass's atoms and volume at 0 K. Springs kept the hot anions from pairing. So fast a quench leaves more disorder than a real glass has, and the composition may really crystallise or unmix.", "cell": "Number 5 of 6. One cell's values scatter about the glass's.", "atoms_in_the_cell": {"Al": 11, "La": 7, "O": 63, "Ti": 9, "Zr": 9}, "structure": {"method": "A learned potential's quench, last relaxed in r²SCAN+rVV10 by our DFT code.", "cubic_cell_side_angstrom": 10.833, "positions_angstrom": {"Al": [[7.75, 5.68, 3.12], [3.93, 2.82, 2.01], [2.42, 0.08, 1.27], [5.85, 1.53, 9.34], [7.31, 7.32, 0.69], [8.07, 2.71, 5.98], [9.24, 2.77, 3.23], [0.13, 1.7, 1.54], [3.53, 8.88, 3.21], [6.43, 1.68, 3.51], [1.52, 3.4, 3.74]], "La": [[2.54, 8.2, 10.51], [8.31, 7.63, 6.15], [10.55, 4.89, 0.64], [4.28, 7.95, 6.84], [4.4, 5.87, 2.92], [9.74, 8.17, 9.52], [0.17, 1.83, 6.7]], "O": [[7.27, 7.57, 9.77], [0.11, 8.6, 3.8], [4.03, 5.71, 5.67], [8.98, 5.98, 7.88], [10.06, 6.25, 5.38], [8.47, 9.92, 4.97], [2.1, 9.11, 8.24], [8.1, 7.31, 3.65], [2.65, 7.33, 3.27], [9.27, 1.46, 1.93], [6.99, 3.74, 6.94], [8.53, 1.19, 6.7], [9.56, 3.68, 6.13], [3.26, 9.45, 1.59], [2.88, 3.96, 2.82], [0.2, 4.08, 8.4], [4.84, 3.98, 1.04], [7.75, 2.63, 4.25], [5.85, 5.31, 9.91], [2.23, 2.38, 5.08], [0.18, 6.36, 2.51], [10.19, 1.7, 4.39], [0.39, 2.35, 10.81], [6.3, 0.41, 8.05], [8.53, 10.04, 10.35], [1.41, 4.74, 4.87], [5.1, 8.1, 3.47], [0.95, 0.34, 2.25], [6.24, 9.01, 5.67], [1.74, 1.11, 8.21], [6.71, 5.93, 1.66], [6.75, 0.06, 2.95], [9.09, 9.64, 2.37], [6.8, 8.86, 1.35], [4.58, 9.26, 9.04], [0.74, 6.41, 9.91], [6.5, 5.19, 4.32], [6.22, 0.37, 10.64], [3.38, 6.3, 8.93], [2.29, 10.75, 10.34], [0.37, 8.67, 0.66], [3.85, 6.55, 0.73], [6.06, 0.95, 5.31], [6.75, 2.98, 9.63], [6.24, 6.18, 7.13], [4.72, 2.04, 3.35], [2.49, 4.2, 10.28], [0.52, 10.57, 5.72], [0.21, 3.2, 2.58], [8.64, 4.33, 2.43], [4.11, 1.54, 9.21], [2.13, 8.06, 5.7], [7.82, 9.29, 7.75], [2.66, 3.77, 7.69], [8.46, 4.71, 10.38], [6.86, 2.23, 1.73], [3.73, 10.66, 6.79], [10.38, 8.41, 7.25], [3.44, 10.37, 4.11], [2.98, 1.75, 1.05], [4.59, 3.28, 5.84], [1.22, 6.03, 7.1], [9.07, 7.11, 0.88]], "Ti": [[7.2, 10.69, 6.46], [1.64, 5.29, 8.68], [1.08, 9.12, 6.72], [10.33, 5.18, 6.89], [4.08, 5.28, 10.36], [2.95, 4.13, 6.01], [5.74, 4.83, 5.93], [10.23, 8.08, 2.02], [3.3, 10.71, 8.55]], "Zr": [[6.91, 3.91, 0.7], [6.67, 9.55, 9.42], [7.76, 0.14, 1.17], [10.18, 10.54, 3.95], [3.98, 1.06, 5.16], [6.91, 8.99, 3.54], [7.33, 4.93, 8.65], [0.99, 6.8, 4.36], [2.17, 2.19, 9.88]]}}, "density": {"method": "The volume that VASP's r²SCAN+rVV10 gave after the learned potential's quench.", "known_error": "It was 4% from the measured density (root mean square) in 45 oxide glasses and dense films.", "g_per_cm3": 4.61}, "thermal_conductivity": {"method": "Calculated by the harmonic theory of Allen and Feldman, in r²SCAN+rVV10 without spin, by our plane-wave PAW DFT code. That relaxed the cell's atoms again at its volume, to 0.003 eV/Å, and found its force constants by perturbation theory, at 500 eV and Γ. They were interpolated to 4×4×4 wavevectors, with the long-ranged forces of the Born charges. A mode's diffusivity sums its couplings to the others by the heat flux, and we gave that sum's delta function a Gaussian's standard deviation of 1.2 meV, which is four spacings of the lower half of the modes. The modes have Bose–Einstein statistics, and the structure is frozen at every temperature. Anharmonicity, the long free paths of sound waves, any electrons' heat and a film's interfaces are left out.", "known_error": "It usually reads low, and it failed its check on films. For about 55 bulk oxide glasses at room temperature, it gave a median 0.8 of the measured value, and 0.65 to 1.1 for eight in ten. About a quarter of those were measured as diffusivities, which we multiplied by our own heat capacities. For 19 oxide and nitride films the median was 0.8 too, but that range was 0.5 to 1.6, and it predicted the changes between one laboratory's films no better than assuming none. In–Zn and In–Ga–Zn oxides read 0.45 to 0.75, and no oxide of Hf or Zr could be checked. Other temperatures are nearly unchecked, and the cold values can be much lower still, as Si₃N₄'s was at 100 K.", "at_300_k_w_per_m_k": 0.927, "along_x_y_and_z_at_300_k_w_per_m_k": [0.946, 0.863, 0.972], "by_temperature_w_per_m_k": {"100 K": 0.434, "150 K": 0.618, "200 K": 0.754, "250 K": 0.854, "300 K": 0.927, "400 K": 1.02, "500 K": 1.07, "600 K": 1.1}}, "dielectric_response": {"method": "Perturbation theory in r²SCAN+rVV10 by our DFT code, on a shifted 2×2×2 mesh, with the ions' part from the harmonic modes at Γ. One soft mode can dominate that part in a cell.", "known_error": "These weren't themselves checked against measurements. In 356 oxide cells both constants were a median 2% above those of a method in VASP, whose static constant erred by about 25% against measured oxides. That one was 1.6 to 1.8 times too high for five of nine films with much La or Zr, and only 0.4 to 0.6 of the four highest measured constants, those of Nb₂O₅, SrTa₂O₆, LaLuO₃ and a bismuth borate.", "electronic_dielectric_constant": 4.07, "static_dielectric_constant": 19.3, "mean_born_charges_e": {"Al": 2.98, "La": 4.26, "O": -2.35, "Ti": 4.42, "Zr": 5.08}}, "run_times": ["r²SCAN+rVV10 relaxation, perturbation theory with a field and Allen–Feldman sums in our DFT code (99 atoms): 594 s on 16 vCPUs (AMD EPYC)."]}